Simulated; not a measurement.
{"formula": "Sr2NiRuO6", "space_group": "Fm-3m", "property": "relaxed structure and formation energy", "method": {"name": "r²SCAN+U (U = 2.4 eV on Ni)", "program": "dft", "known_error": "On oxides and halides with a U in our tests, it missed measured formation enthalpies by 0.03 eV per atom and volumes by 1% on average. Its competing phases and elements may have used any of our builds. Put on one zero, their energies agreed within 0.13 meV per atom in nine of ten, but about one magnetic run in fifty ended in another state."}, "notes": ["A learned potential took the relaxation's first steps, and DFT finished it. No distortion of lower symmetry was looked for, except any that an order of spins or orbitals brings, so the crystal may be unstable against one.", "The hull is built from a list of measured and predicted phases of these elements, in the same method. Most of those were relaxed by a learned potential and then loosely by DFT, which in a few left the potential's cell as it was.", "The energies of the metals with a U, and of O₂, F₂ and Cl₂, each have a shift that is fitted to measured formation enthalpies.", "The states at the Fermi level are averaged over about 0.1 eV.", "The formation energy is relative to fcc Sr (ferromagnetic in r²SCAN, unlike the real metal; the moments lower that metal by about 8 meV per Sr atom), Ni's fitted energy, hcp Ru and O₂'s fitted energy.", "Our list of phases has no other structure of this formula, so none was compared.", "The relaxed crystal is itself among the listed phases, one from the Materials Project.", "The calculation leaves out spin–orbit coupling, which is strong on Ru, and can change or remove the moments, and with them the order and any gap.", "r²SCAN+U can choose the wrong magnetic order, or give one to a crystal that really has none."], "caution": "Some of these results are doubtful; see the notes after them.", "structure": {"cell": {"a": 7.836}, "sites": [["Sr", "8c", 0.25, 0.25, 0.25], ["Ni", "4a", 0, 0, 0], ["Ru", "4b", 0.5, 0.5, 0.5], ["O", "24e", 0.2568, 0, 0]], "relaxed_in": "r²SCAN+U (U = 2.4 eV on Ni)", "before_relaxation": {"source": "a calculated one from the Materials Project", "space_group": "Fm-3m", "cell": {"a": 7.935}, "sites": [["Sr", "8c", 0.25, 0.25, 0.25], ["Ni", "4a", 0, 0, 0], ["Ru", "4b", 0.5, 0.5, 0.5], ["O", "24e", 0.2563, 0, 0]]}}, "values": {"formation_energy_eV_per_atom": -2.079, "energy_above_hull_meV_per_atom": 12, "band_gap_eV": 0.0, "states_at_fermi_level_per_eV_per_atom": 0.42, "unenhanced_sommerfeld_coefficient_mJ_per_K2_per_mol_of_atoms": 0.98, "density_g_per_cm3": 5.95, "volume_Å3_per_atom": 12.03, "magnetic_order": "ferromagnetic", "kind_of_order_is_decided_in_this_method": true, "net_moment_μB_per_formula_unit": 4.0, "dimensions_of_bonding": 3, "is_polar": false, "nearest_neighbours_Å": {"Ru–O": 1.91, "Ni–O": 2.01, "Sr–O": 2.77}, "neighbours": {"Sr": "12 O at 2.77 Å [SrO₁₂ cuboctahedron]", "Ni": "6 O at 2.01 Å [NiO₆ octahedron]", "Ru": "6 O at 1.91 Å [RuO₆ octahedron]", "O": "1 Ru at 1.91 Å, 1 Ni at 2.01 Å (Ru–O–Ni 180°) and 4 Sr at 2.77 Å"}, "shortest_distances_of_other_pairs_Å": {"Sr–Ni": 3.39, "Sr–Ru": 3.39, "Sr–Sr": 3.92, "Ni–Ru": 3.92}, "lowest_mixture_of_other_formulas": [{"formula": "Sr3NiRu2O9", "space_group": "P-3m1", "share_of_atoms": 0.75, "formation_energy_eV_per_atom": -2.165, "structure_is_from": "Alexandria"}, {"formula": "SrNiO3", "space_group": "Pnma", "share_of_atoms": 0.25, "formation_energy_eV_per_atom": -1.87, "structure_is_from": "our own calculations"}], "energy_above_that_mixture_meV_per_atom": 12}, "notes_on_the_results": {"notes": ["Through its 12 O, Sr shares faces with 6 Sr, 4 Ni and 4 Ru, and corners with 12 Sr. Through its 6 O, Ni shares faces with 8 Sr, and corners with 6 Ru. Through its 6 O, Ru shares faces with 8 Sr, and corners with 6 Ni.", "The Ru ions lie on a symmetry axis and, by a rough count from the net moment, may have their d level partly filled. Uniform strains that split it led to no clearly lower state, but no run started from a Jahn–Teller distortion that alternates from ion to ion. So r²SCAN+U could have missed a gap that needs such a distortion, or an order of the orbitals or charges.", "Occupations of the d shells' natural orbitals, out of 1 for each spin, with U = 2.4 eV on Ni: Ni, majority 1.00 × 3, 0.98 × 2 and minority 0.98 × 3, 0.15 × 2.", "The electrons with a U may settle in several states, and this is the lowest that a search found in this cell.", "The crystal comes out as a metal with its U, which suits insulators: a U favours moments, and an order of charges or orbitals that would open a gap can be missed."]}, "run_times": {"relaxation_and_ground_state": ["The learned potential PET-OMat, first guess at the structure, which DFT may not use (10 atoms): 12 s on 4 vCPUs (AMD EPYC).", "r²SCAN+U single point, 21 runs: from 6 s (10 atoms, 4×4×4 k-mesh, spin-polarised) to 20 s (20 atoms, 108 k-points, spin-polarised, light settings) on 4 vCPUs (AMD EPYC), summing to 4.3 min.", "r²SCAN+U single point, 5 runs (spin-polarised): from 13 s (40 atoms, 54 k-points, light settings) to 41 s (40 atoms, 256 k-points) on 16 vCPUs (AMD EPYC), summing to 2.1 min.", "r²SCAN+U search for the lowest filling of the orbitals, 2 runs (10 atoms, 3×3×3 k-mesh, spin-polarised, light settings): 5 to 9 s each on 4 vCPUs (AMD EPYC).", "r²SCAN+U relaxation, 3 runs (spin-polarised, 5 steps): from 14 s (10 atoms, 7×7×7 k-mesh) to 37 s (40 atoms, 100 k-points) on 16 vCPUs (AMD EPYC), summing to 77 s.", "r²SCAN+U single point with band energies (10 atoms, 1,024 k-points, bands at 72 k-points, spin-polarised): 10 s on 16 vCPUs (AMD EPYC).", "r²SCAN+U single point with band energies (10 atoms, 1,024 k-points, bands at 5 k-points, spin-polarised): 17 s on 4 vCPUs (AMD EPYC).", "Together these used 77 vCPU-minutes."]}}